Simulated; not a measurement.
{"formula": "C14H19BF2O3", "space_group": "P-1", "property": "effective masses", "method": {"name": "r²SCAN+rVV10 without spin–orbit coupling or phonons, as the bare bands' conductivity masses, averaged over each edge's carriers at 300 K", "program": "The DFT code and BoltzTraP2 26.3.1"}, "notes": ["A carrier's mass is the harmonic mean over directions.", "The distance to the next band is the least at one k-point, among the states within 0.1 eV of the edge.", "A density-of-states mass gives the effective density of states at 300 K, and can lie under the conductivity mass where a band isn't parabolic.", "Values are capped at 50 mₑ. A heavier mass is only rough, and the interpolation's noise can make it far too light.", "Coordinates of k are in the reciprocal axes of the conventional cell.", "The remaining notes are on the crystal's structure and ground state.", "In a crystal of molecules, the gap in r²SCAN+rVV10 was typically 35 to 45% narrower than by G₀W₀ in our tests."], "values": {"electron_mass_mₑ": 11, "electron_masses_by_direction_mₑ": {"along a": 3.9, "at 4° from the normal to the ac plane": "over 50", "at 4° from the normal to the ab plane": "over 50"}, "electron_density_of_states_mass_mₑ": 12, "effective_density_of_conduction_states_at_300_K_per_cm3": 1.1e+21, "conduction_bottom_at": "zone-boundary point k = (0, 0, 0.5)", "distance_to_the_next_conduction_band_eV": 0.02, "hole_mass_mₑ": 11, "hole_masses_by_direction_mₑ": {"at 8° from a": 5.5, "at 5° from [01−1]": 13, "at 25° from [011]": 42}, "hole_density_of_states_mass_mₑ": 9.2, "effective_density_of_valence_states_at_300_K_per_cm3": 7e+20, "valence_top_at": "near k = (0, 0.3, 0.2)", "distance_to_the_next_valence_band_eV": 0.0}, "structure": {"cell": {"a": 7.007, "b": 7.671, "c": 11.767, "alpha": 90.1, "beta": 84.04, "gamma": 84.01}, "sites": [["C", "2i", 0.0233, 0.3632, 0.2203], ["C", "2i", 0.0264, 0.7575, 0.5797], ["C", "2i", 0.0439, 0.5948, 0.6555], ["C", "2i", 0.0565, 0.7575, 0.8425], ["C", "2i", 0.1504, 0.4671, 0.1576], ["C", "2i", 0.1876, 0.9692, 0.699], ["C", "2i", 0.1895, 0.875, 0.5843], ["C", "2i", 0.23, 0.8449, 0.798], ["C", "2i", 0.2491, 0.4991, 0.6386], ["C", "2i", 0.3198, 0.7209, 0.1387], ["C", "2i", 0.3815, 0.8494, 0.2201], ["C", "2i", 0.3842, 0.7653, 0.5567], ["C", "2i", 0.4046, 0.7082, 0.7643], ["C", "2i", 0.4062, 0.6223, 0.6463], ["H", "2i", 0.0544, 0.4943, 0.3723], ["H", "2i", 0.0275, 0.7137, 0.4908], ["H", "2i", 0.1141, 0.1677, 0.3968], ["H", "2i", 0.0515, 0.0512, 0.7213], ["H", "2i", 0.173, 0.9754, 0.5191], ["H", "2i", 0.2575, 0.9281, 0.265], ["H", "2i", 0.2611, 0.3944, 0.7011], ["H", "2i", 0.2308, 0.7838, 0.0766], ["H", "2i", 0.2709, 0.4374, 0.5534], ["H", "2i", 0.2629, 0.9233, 0.8697], ["H", "2i", 0.2997, 0.0586, 0.6908], ["H", "2i", 0.4124, 0.6087, 0.8308], ["H", "2i", 0.3923, 0.7058, 0.4715], ["H", "2i", 0.4657, 0.7817, 0.2827], ["H", "2i", 0.4703, 0.9365, 0.1709], ["H", "2i", 0.4423, 0.6413, 0.0936], ["H", "2i", 0.4531, 0.455, 0.372], ["H", "2i", 0.4654, 0.2239, 0.2357], ["H", "2i", 0.5018, 0.8495, 0.5558], ["B", "2i", 0.1898, 0.2622, 0.0005], ["O", "2i", -0.0073, 0.7977, 0.9487], ["O", "2i", 0.2019, 0.6047, 0.2073], ["O", "2i", 0.2131, 0.4375, 0.0516], ["F", "2i", 0.1826, 0.283, 0.885], ["F", "2i", 0.3432, 0.145, 0.0246]], "relaxed_in": "r²SCAN+rVV10", "starting_structure": "a measured one from the Crystallography Open Database"}, "ground_state": {"method": "r²SCAN+rVV10", "program": "dft", "energy_above_hull_meV_per_atom": 107, "magnetic_order": "none"}, "notes_on_the_results": {"notes": ["The conduction band comes within 0.02 eV of its bottom at a point near k = (0, 0.3, 0.2) too.", "Electrons, whose edge lies at the zone-boundary point k = (0, 0, 0.5): 3.87 mₑ along a, 160 at 4° from the normal to the ac plane and 1300 at 4° from the normal to the ab plane, with a harmonic mean of 11.3. Their band comes within 0.02 eV of that edge at a point near k = (0, 0.3, 0.2), where the gap counts as direct. Their density-of-states mass, with all bands and valleys, is 12.4 mₑ. At the edge's own wavevector, the next band lies 0.04 eV higher. Among the states within 0.1 eV of the edge, that vertical distance falls to about 0.02 eV.", "The remaining notes are on the crystal's structure and ground state.", "Its volume ends 8% smaller than in the measured structure from which it began. The calculation leaves out thermal and zero-point expansion."], "on_the_method": {"known_error": "We have no test on crystals of molecules or on bands as narrow as its electrons' and holes', whose masses depend strongly on the functional, and whose real carriers often hop as small polarons."}}, "run_times": {"this_property": ["r²SCAN+rVV10 single point with band energies, 5 runs (78 atoms, 18 k-points): from 8 s (bands at 2 k-points) to 60 s (bands at 320 k-points) on 16 vCPUs (AMD EPYC), summing to 3.2 min.", "BoltzTraP2, band interpolation and Boltzmann transport (78 atoms, 4 bands, 300 irreducible k-points): 2 s on 4 vCPUs (AMD EPYC).", "Together these used 51 vCPU-minutes."]}}